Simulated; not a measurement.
{"series": "on α-cristobalite SiO₂(101) with 4.9 single silanols per nm², at a grafted M–OH: SiH(NMe₂)₃ binds at O–H and loses NMe₂ as HNMe₂", "what_changes": "the hydroxide or amide that is grafted beneath", "about": "These values are gathered from the members' own records, and the series may have further members that aren't given here. A pair of members is compared in the methods that have both. The methods disagree on it if two put it in opposite orders, each by more than any stated margin, and it's otherwise too close to tell if one is within that margin. Signs are counted likewise. A percentage is null where the mean size is within the margin. Agreement between methods doesn't show that they're right.", "quantities": [{"quantity": "the barrier from the lowest earlier minimum on the surface to the saddle, in eV", "methods_and_checks": [{"for": ["Al(OH)₂", "B(OH)₂", "La(OH)₂", "Mg(OH)", "Zr(OH)₃"], "about": "Plane-wave PAW DFT on slabs in VASP 6.6.1, with no zero-point terms. A learned potential proposed the structures, r²SCAN+rVV10 converged them, and any other method is a single point on those. This sort of step missed our check against measurements. Against 4 measured apparent activation energies, of silanes with silica's OH and of water with Al–CH₃, with zero-point terms added, r²SCAN+rVV10 was off by 0.27 eV on average (31% of their mean size), and too low in 2. On the same structures the error was 0.26 eV (30%) in HSE06-D3(BJ), 0.28 eV (33%) in rev-vdW-DF2, 0.48 eV (56%) in RPBE. Of 5 differences over 0.3 eV between those cases, r²SCAN+rVV10 had the right sign in 3, and was off by 0.45 eV (55%) on average. One reference was measured in supercritical CO₂, and one is our slope through two measured rates. No barrier of a metal precursor, or on a nitride, was checked. As a rough test of energies, one molecule's ligand exchanges in r²SCAN+rVV10 released this share of a whole cycle's measured heat, which includes the film's condensation: 72% for Al₂O₃. These checks, and any counts of repeated searches, are from calculations in our DFT code, another code. On our DFT code's structures for 81 cases, VASP's barriers and energies differed from that code's by a mean 0.016 eV in r²SCAN+rVV10 (1.4% of their mean size), by 0.009 eV or less in HSE06-D3(BJ) and RPBE (under 1%), and by 0.031 eV in rev-vdW-DF2 (3%). In the 38 quickest of 64 cases that were repeated whole, r²SCAN+rVV10's values differed by a median 0.013 eV (1%). But three of those searches ended with another path or site, and had values up to fourfold, or 1.5 eV, apart. RPBE has no dispersion term, so can put a state that dispersion binds, as it does a large adsorbed molecule, far too high. The methods' agreement is therefore also counted without it."}, {"for": ["Ga(OH)₂", "Ge(OH)₃", "In(OH)₂", "Si(OH)₃", "Sn(OH)₃", "Ta(OH)₄", "Y(OH)₂", "Zn(OH)"], "about": "Plane-wave PAW DFT on slabs in VASP 6.6.1, with no zero-point terms. A learned potential proposed the structures, r²SCAN+rVV10 converged them, and any other method is a single point on those. This sort of step missed our check against measurements. Against 4 measured apparent activation energies, of silanes with silica's OH and of water with Al–CH₃, with zero-point terms added, r²SCAN+rVV10 was off by 0.27 eV on average (31% of their mean size), and too low in 2. On the same structures the error was 0.26 eV (30%) in HSE06-D3(BJ), 0.28 eV (33%) in rev-vdW-DF2, 0.48 eV (56%) in RPBE. Of 5 differences over 0.3 eV between those cases, r²SCAN+rVV10 had the right sign in 3, and was off by 0.45 eV (55%) on average. One reference was measured in supercritical CO₂, and one is our slope through two measured rates. No barrier of a metal precursor, or on a nitride, was checked. As a rough test of energies, one molecule's ligand exchanges in r²SCAN+rVV10 released this share of a whole cycle's measured heat, which includes the film's condensation: 72% for Al₂O₃. These checks, and any counts of repeated searches, are from calculations in our DFT code, another code. On our DFT code's structures for 81 cases, VASP's barriers and energies differed from that code's by a mean 0.016 eV in r²SCAN+rVV10 (1.4% of their mean size), by 0.009 eV or less in HSE06-D3(BJ) and RPBE (under 1%), and by 0.031 eV in rev-vdW-DF2 (3%). In the 38 quickest of 64 cases that were repeated whole, r²SCAN+rVV10's values differed by a median 0.013 eV (1%). But three of those searches ended with another path or site, and had values up to fourfold, or 1.5 eV, apart. RPBE has no dispersion term, so can put a state that dispersion binds, as it does a large adsorbed molecule, far too high. The methods' agreement is therefore also counted without it. A value “on a cluster” is a hybrid's on the slab, corrected to the named method on a cluster that is cut from it, and so isn't independent of that hybrid's."}], "agreement": {"margin": 0.03, "all methods but RPBE and ωB97M-V on a cluster": {"on_each_pair's_order": {"agree": 37, "disagree": 0, "too_close_to_tell": 8}}, "all methods": {"on_each_pair's_order": {"agree": 29, "disagree": 12, "too_close_to_tell": 4}}, "HSE06-D3(BJ) against r²SCAN+rVV10": {"on_each_pair's_order": {"agree": 39, "disagree": 0, "too_close_to_tell": 6}, "mean_difference": 0.052, "mean_absolute_difference_as_percent_of_the_mean_size": 8.8}, "rev-vdW-DF2 against r²SCAN+rVV10": {"on_each_pair's_order": {"agree": 38, "disagree": 0, "too_close_to_tell": 7}, "mean_difference": -0.029, "mean_absolute_difference_as_percent_of_the_mean_size": 6.8}, "RPBE against r²SCAN+rVV10": {"on_each_pair's_order": {"agree": 30, "disagree": 10, "too_close_to_tell": 5}, "mean_difference": -0.027, "mean_absolute_difference_as_percent_of_the_mean_size": 27.9}, "ωB97M-V on a cluster against r²SCAN+rVV10": {"on_each_pair's_order": {"agree": 14, "disagree": 0, "too_close_to_tell": 1}, "mean_difference": 0.00333, "mean_absolute_difference_as_percent_of_the_mean_size": 9.7}}}, {"quantity": "the largest rise on the whole way from the reactants to the products, any desorption included, in eV", "methods_and_checks": [{"for": ["Al(OH)₂", "B(OH)₂", "La(OH)₂", "Mg(OH)", "Zr(OH)₃"], "about": "Plane-wave PAW DFT on slabs in VASP 6.6.1, with no zero-point terms. A learned potential proposed the structures, r²SCAN+rVV10 converged them, and any other method is a single point on those. This sort of step missed our check against measurements. Against 4 measured apparent activation energies, of silanes with silica's OH and of water with Al–CH₃, with zero-point terms added, r²SCAN+rVV10 was off by 0.27 eV on average (31% of their mean size), and too low in 2. On the same structures the error was 0.26 eV (30%) in HSE06-D3(BJ), 0.28 eV (33%) in rev-vdW-DF2, 0.48 eV (56%) in RPBE. Of 5 differences over 0.3 eV between those cases, r²SCAN+rVV10 had the right sign in 3, and was off by 0.45 eV (55%) on average. One reference was measured in supercritical CO₂, and one is our slope through two measured rates. No barrier of a metal precursor, or on a nitride, was checked. As a rough test of energies, one molecule's ligand exchanges in r²SCAN+rVV10 released this share of a whole cycle's measured heat, which includes the film's condensation: 72% for Al₂O₃. These checks, and any counts of repeated searches, are from calculations in our DFT code, another code. On our DFT code's structures for 81 cases, VASP's barriers and energies differed from that code's by a mean 0.016 eV in r²SCAN+rVV10 (1.4% of their mean size), by 0.009 eV or less in HSE06-D3(BJ) and RPBE (under 1%), and by 0.031 eV in rev-vdW-DF2 (3%). In the 38 quickest of 64 cases that were repeated whole, r²SCAN+rVV10's values differed by a median 0.013 eV (1%). But three of those searches ended with another path or site, and had values up to fourfold, or 1.5 eV, apart. RPBE has no dispersion term, so can put a state that dispersion binds, as it does a large adsorbed molecule, far too high. The methods' agreement is therefore also counted without it."}, {"for": ["Ga(OH)₂", "Ge(OH)₃", "In(OH)₂", "Si(OH)₃", "Sn(OH)₃", "Ta(OH)₄", "Y(OH)₂", "Zn(OH)"], "about": "Plane-wave PAW DFT on slabs in VASP 6.6.1, with no zero-point terms. A learned potential proposed the structures, r²SCAN+rVV10 converged them, and any other method is a single point on those. This sort of step missed our check against measurements. Against 4 measured apparent activation energies, of silanes with silica's OH and of water with Al–CH₃, with zero-point terms added, r²SCAN+rVV10 was off by 0.27 eV on average (31% of their mean size), and too low in 2. On the same structures the error was 0.26 eV (30%) in HSE06-D3(BJ), 0.28 eV (33%) in rev-vdW-DF2, 0.48 eV (56%) in RPBE. Of 5 differences over 0.3 eV between those cases, r²SCAN+rVV10 had the right sign in 3, and was off by 0.45 eV (55%) on average. One reference was measured in supercritical CO₂, and one is our slope through two measured rates. No barrier of a metal precursor, or on a nitride, was checked. As a rough test of energies, one molecule's ligand exchanges in r²SCAN+rVV10 released this share of a whole cycle's measured heat, which includes the film's condensation: 72% for Al₂O₃. These checks, and any counts of repeated searches, are from calculations in our DFT code, another code. On our DFT code's structures for 81 cases, VASP's barriers and energies differed from that code's by a mean 0.016 eV in r²SCAN+rVV10 (1.4% of their mean size), by 0.009 eV or less in HSE06-D3(BJ) and RPBE (under 1%), and by 0.031 eV in rev-vdW-DF2 (3%). In the 38 quickest of 64 cases that were repeated whole, r²SCAN+rVV10's values differed by a median 0.013 eV (1%). But three of those searches ended with another path or site, and had values up to fourfold, or 1.5 eV, apart. RPBE has no dispersion term, so can put a state that dispersion binds, as it does a large adsorbed molecule, far too high. The methods' agreement is therefore also counted without it. A value “on a cluster” is a hybrid's on the slab, corrected to the named method on a cluster that is cut from it, and so isn't independent of that hybrid's."}], "agreement": {"margin": 0.03, "all methods but RPBE and ωB97M-V on a cluster": {"on_each_pair's_order": {"agree": 44, "disagree": 4, "too_close_to_tell": 7}}, "all methods": {"on_each_pair's_order": {"agree": 38, "disagree": 11, "too_close_to_tell": 6}}, "HSE06-D3(BJ) against r²SCAN+rVV10": {"on_each_pair's_order": {"agree": 47, "disagree": 2, "too_close_to_tell": 6}, "mean_difference": 0.0418, "mean_absolute_difference_as_percent_of_the_mean_size": 9.9}, "rev-vdW-DF2 against r²SCAN+rVV10": {"on_each_pair's_order": {"agree": 46, "disagree": 1, "too_close_to_tell": 8}, "mean_difference": -0.0291, "mean_absolute_difference_as_percent_of_the_mean_size": 6.7}, "RPBE against r²SCAN+rVV10": {"on_each_pair's_order": {"agree": 43, "disagree": 8, "too_close_to_tell": 4}, "mean_difference": 0.156, "mean_absolute_difference_as_percent_of_the_mean_size": 26.8}, "ωB97M-V on a cluster against r²SCAN+rVV10": {"on_each_pair's_order": {"agree": 12, "disagree": 0, "too_close_to_tell": 3}, "mean_difference": 0.0167, "mean_absolute_difference_as_percent_of_the_mean_size": 7.5}}}, {"quantity": "the saddle's energy from the gas, in eV"}, {"quantity": "the adsorption energy, in eV"}, {"quantity": "the reaction energy, in eV"}]}